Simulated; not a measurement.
{"formula": "CaMg14Sn", "space_group": "Amm2", "property": "orbital make-up of the electronic states", "method": {"name": "r²SCAN, with Löwdin's projections of the states", "program": "our DFT code", "known_error": "In our tests on 61 crystals, our DFT code and VASP agreed within 0.05 eV on a centre and 1 point on a share nine times in ten, but another choice of orbitals often changes a share by 10 to 60% of itself, and typically moves a centre by 0.1 eV, or by 0.3 for an early metal's d and 0.7 for a metal's p."}, "notes": ["Our DFT code projects the states on free atoms' orbitals, made orthogonal by Löwdin's method, and our own script averages over energy, so counts and shares are approximate.", "A shell's centre is the mean energy of the middle 80% of its filled states, over all its element's atoms, and its marks are the means around their 10% and 90% points. Its count includes its share of the bonds, so a formally empty shell has one too.", "Energies are from the Fermi level, and states are counted down to −17 eV. A shell may have gaps between its marks, so its centre is a mean and needn't be a level. Weight in a distant band can pull a mark far out, and the centre too.", "Densities of states are of both spins, and are converged to about 5%, except beside narrow peaks and in dips. Those at the Fermi level are averaged over about 0.1 eV, so beside a steep edge they take in its tail.", "The empty d shell of Ca is projected on for the shares, and not for the counts.", "The d shell of Ca is wide enough to take in part of the neighbours' states, so its weight at the Fermi level can be too high.", "These states are calculated without spin–orbit coupling, which would split Sn 5p."], "caution": "Some of these results are doubtful; see the notes after them.", "structure": {"cell": {"a": 10.42, "b": 6.353, "c": 11.355}, "sites": [["Ca", "2a", 0, 0, 0], ["Mg", "2b", 0.5, 0, 0.0026], ["Mg", "2b", 0.5, 0, 0.5003], ["Mg", "4c", 0.2431, 0, 0.3385], ["Mg", "4c", 0.2587, 0, 0.836], ["Mg", "4d", 0, 0.2449, 0.7503], ["Mg", "4e", 0.5, 0.2467, 0.253], ["Mg", "8f", 0.2575, 0.2505, 0.0903], ["Sn", "2a", 0, 0, 0.5088]], "relaxed_in": "r²SCAN", "starting_structure": "a calculated one from the Alexandria database"}, "values": {"filled_shells": {"Sn 5s": {"electrons_per_atom": 1.8, "centre_eV": -7.35, "lower_mark_eV": -8.4, "upper_mark_eV": -3.0}, "Sn 5p": {"electrons_per_atom": 4.2, "centre_eV": -2.56, "lower_mark_eV": -4.8, "upper_mark_eV": -0.7}}, "states_at_the_fermi_level_per_eV_per_atom": 0.42, "mean_states_per_eV_per_atom_in_ranges_from_the_fermi_level": {"−1.5 to 0 eV": 0.41, "−0.3 to 0 eV": 0.44, "0 to 0.3 eV": 0.4, "0 to 1.5 eV": 0.44}, "shares_at_the_fermi_level_percent": {"Ca 3d": 12, "Sn 5p": 7, "Sn 5s": 1, "the rest": 81}, "states_at_the_fermi_level_per_eV_per_atom_of_its_element": {"Ca 3d": 0.79, "Sn 5s": 0.042, "Sn 5p": 0.47}}, "ground_state": {"method": "r²SCAN", "program": "our DFT code", "energy_above_hull_meV_per_atom": 84, "magnetic_order": "none"}, "notes_on_the_results": {"notes": ["Within 1.5 eV of the Fermi level the density of states, per eV and atom and averaged over about 0.1 eV, is highest (0.50) at the upper end of that range. Within 1.5 eV of the Fermi level it is lowest (0.34) at −0.65 eV.", "The rest of the states lies in shells that aren't named, such as most elements' outer s, or in no orbital, as between the atoms. At the Fermi level it is so large that the named shells are a poor description. Most metals' empty p shells aren't projected on, so their neighbours' counts and shares take in part of that weight.", "The remaining notes are on the crystal's structure and ground state.", "Learned potentials relaxed some other structures of this formula and put them higher, and DFT didn't calculate them, so one may still be lower."]}, "run_times": {"this_property": ["Our DFT code, r²SCAN single point with density of states, 2 runs (16 atoms, 196 k-points, 1,008-point k-mesh for the density of states): 61 to 93 s each on 16 vCPUs.", "Of these, the runs added for the analysis of the shells (methods run: r²SCAN) used 16 vCPU-minutes.", "Of these, the runs added for the analysis of the Fermi level (methods run: r²SCAN) used 25 vCPU-minutes.", "A calculation may also rest on runs that weren't added for it."]}}